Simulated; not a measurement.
{"what": "One H atom of 5 eV hits a rearranged form of amorphous SiO₂ with F, along the normal, as an ion from a plasma would", "aimed_at": "a point 0.1 Å from the highest Si atom", "series": "Other records change one of the energy, the projectile, the angle, the aim and the surface.", "method": "Born–Oppenheimer dynamics on r²SCAN forces from plane-wave PAW DFT in VASP, at a cutoff of 400 eV, with the PAW files O_GW_new, Si_GW, H_GW and F_GW_new, the Γ point, Gaussian smearing of 0.08 eV and no dipole correction. Our script moved the atoms by velocity Verlet, with a varying time step. The slab was relaxed in r²SCAN, to forces of 0.12 eV/Å, and starts at rest, with no thermal or zero-point motion. The H arrives as a neutral atom with 5 eV far from the surface, and stands for an ion that has been neutralised on its way in. It starts spin-polarised, and the total spin is free to change. The atoms at the slab's back are on weak springs, with friction and a mass of at least 16 daltons, so that they take up the shock as a deep solid would. Atoms over 6.8 Å to the side of the first contact have a weaker friction, which takes up what would have spread sideways, unless the projectile has touched them or they're off their sites. Spin-polarised states are tried as atoms come loose. They're also tried every 70 steps while a bond is broken. If a trial's state is lower, and the atom or group that gains the moment is loose, that gets the difference back as motion, having been pulled back by too high a state. Otherwise the difference is lost. Whatever comes clear of the slab is taken out of the cell, and its energy is corrected for the rest of its way by calculating it and the slab apart. The run ends 60 fs after the last atom had 1 eV or was on its way out, or at a limit of time or steps. It goes on for up to 510 fs after the hardest collision while a halogen, or a projectile heavier than He, is driven in and most of the energy is potential, since it may then rebound. If a bond has changed, an atom other than H is over 2 Å from its place, or the slab has gained or lost an atom, it's then relaxed with its back held, which is a sudden quench.", "surface": "The slab was cut from a glass that the learned potential PET-MAD-S 1.6 quenched from the melt, and that r²SCAN+rVV10 relaxed to zero stress. Its lower part is held, and the cut bonds there are capped with H or OH. That potential chose which silanols to condense, and annealed the top, and r²SCAN+rVV10 then chose among several forms. F took the place of every silanol's OH, and one Si bears two. This is one patch of 1.5 nm² of one glass, whose sites differ from each other and from other patches'. It has strained small rings, and hollows about 5 Å deep. Its highest filled level lies at its back. All that, and any count in its name, describes the surface as it was first made. A further search with nothing added, on learned potentials and then in DFT, found a rearranged form, which is the start here. Its energy against the first, in eV a cell, is -1.61 in r²SCAN+rVV10, -1.81 in RPBE and -1.60 in rev-vdW-DF2. Back bonds broken: 3 Si–O. New ones: 3 Si–O. A real surface needn't have this form. For this impact it was repeated sideways, to 2 times the area. The cell is Si₅₈O₁₀₈F₁₂H₁₂, over 290 Å², and 10.7 Å thick. Here only 38 atoms count as its back, and the rest are free.", "known_errors": "This is one trajectory, and no yield or mean. The first collision changes smoothly with the aim and the energy, but what leaves and what damage stays can change wholly with a shift of a few tenths of an Å, as a real surface's vibrations would bring. The surface is undamaged, where one under a plasma is soon disordered. The electrons stay in their ground state, so an ion's neutralisation energy and any heating of the electrons are left out. Along the part of its path that lies no more than 1 Å outside the slab, Lindhard and Scharff's formula puts the projectile's loss to them at 0.3 eV (7% of its energy), which is only a rough guide for so slow an atom, and ignores the slab's gap, which should lessen it. The usual cells' sizes and frictions were tested with the learned potential NEP89 and a ZBL repulsion, on 780 impacts of Ar at 25 to 75 eV on 13 surfaces, against cells of about 800 to 1,500 atoms, which for the amorphous ones were wider but no deeper. The projectile's fate was the same in 97%, and the energy that it kept differed by a mean 0.4% of the impact's. Where either cell lost an atom off its top, both lost as many in about 70%. The counts of broken bonds differed by 28% of their mean. This sort of impact hasn't been checked against measurements.", "depths": "Depths count down from the host's top, which is the highest atom of its own elements in the slab at rest, outside any loose molecule, and are negative above that. Bonds are judged by distance.", "first_atoms_near_the_line_of_flight_in_r²SCAN": [{"atom": "F", "depth_Å": -0.84, "off_the_line_by_Å": 0.89, "bonded_to": "1 Si", "its_shortest_bond_Å": 1.57, "Bader_charge_e": -0.82}, {"atom": "Si", "depth_Å": 0.43, "off_the_line_by_Å": 0.1, "bonded_to": "3 O and 1 F", "its_shortest_bond_Å": 1.57, "Bader_charge_e": 3.24}, {"atom": "O", "depth_Å": 0.0, "off_the_line_by_Å": 1.64, "bonded_to": "2 Si", "its_shortest_bond_Å": 1.61, "Bader_charge_e": -1.61}, {"atom": "O", "depth_Å": 0.82, "off_the_line_by_Å": 1.48, "bonded_to": "2 Si", "its_shortest_bond_Å": 1.61, "Bader_charge_e": -1.61}], "outcome_in_r²SCAN": "The H is reflected, and keeps 4.43 eV (88.7% of its energy). Nothing else leaves within 82 fs. No bond is left broken or new.", "the_trajectory_in_r²SCAN": {"fs": 82, "steps": 89, "the_projectile's_greatest_depth_Å": -0.8, "its_closest_approaches_Å": {"F": 1.14, "O": 1.52, "Si": 1.45}, "what_came_clear": [{"what": "H", "through": "the top", "clear_after_fs": 21, "kinetic_energy_far_away_eV": 4.43, "degrees_from_the_normal": 84, "turned_by_degrees": 96, "cost_of_the_rest_of_its_way_when_taken_out_eV": 0.03}], "greatest_kinetic_energy_of_one_of_the_slab's_atoms_eV": {"O": {"in_the_trajectory": 0.07, "from_a_head-on_collision_of_two_free_atoms": 1.12}, "Si": {"in_the_trajectory": 0.09, "from_a_head-on_collision_of_two_free_atoms": 0.67}, "F": {"in_the_trajectory": 0.29, "from_a_head-on_collision_of_two_free_atoms": 0.96}}, "where_the_energy_is_at_the_end_eV": {"the_motion_of_all_that_left": 4.43, "the_motion_of_all_that_stayed": 0.36, "potential_energy": 0.16, "taken_up_by_friction": 0.01, "lost_in_changes_of_electronic_state": 0.0, "lost_by_the_total's_error": 0.02}, "some_steps": {"columns": ["fs", "the projectile's depth, Å", "its kinetic energy, eV", "its nearest atom, Å", "the slab's kinetic energy, eV", "the potential energy, eV"], "rows": [[0.3, -3.55, 5.01, "F 2.85", 0.0, -0.01], [2.3, -2.92, 4.97, "F 2.26", 0.0, 0.03], [4.4, -2.3, 4.66, "F 1.71", 0.0, 0.33], [6.6, -1.67, 3.46, "F 1.25", 0.01, 1.51], [8.5, -1.25, 2.37, "F 1.15", 0.08, 2.54], [9.4, -1.11, 2.27, "F 1.21", 0.15, 2.57], [12.3, -0.83, 2.91, "Si 1.51", 0.35, 1.73], [14.8, -0.81, 3.8, "O 1.67", 0.38, 0.8], [17.0, -0.87, 4.28, "O 2.07", 0.34, 0.35], [19.2, -0.96, 4.44, "O 2.58", 0.31, 0.22], [21.4, -1.04, 4.47, "O 3.13", 0.31, 0.2], [63.9, null, null, null, 0.32, 0.22]]}}, "the_hardest_collision": {"about": "The step with the greatest force on the projectile, before anything had left. Its potential energy counts from the slab at rest and the projectile far away, and is a single point in each method on r²SCAN's structures.", "fs": 8.5, "depth_Å": -1.25, "nearest_atom": "F", "distance_Å": 1.15, "r²SCAN_force_eV_per_Å": 6.2, "the_projectile's_kinetic_energy_eV": 2.37, "potential_energy_eV": {"r²SCAN": 2.54, "r²SCAN+rVV10": 2.51, "PBEsol": 2.28, "RPBE": 2.64}, "the_methods'_spread": "0.36 eV, which is 7% of the impact's energy"}, "starting_structure": {"about": "36 atoms at and beneath the first contact, relaxed in r²SCAN. All places are in Cartesian Å, with x and y from the aim, and z from the host's top. The line of flight crosses x = y = 0 at z = -0.43.", "cell": [[11.864, 12.041, 0.0], [-12.232, 12.041, 0.0], [0.0, 0.0, 24.7]], "r²SCAN_gap_on_these_k-points_eV": 6.52, "atoms": ["F 0.50 -0.74 0.84", "F -3.69 2.02 0.21", "O -1.56 0.50 0.00", "Si -0.09 -0.03 -0.43", "F 3.45 0.91 -0.51", "Si -2.84 1.12 -0.76", "O 0.88 1.19 -0.82", "O 2.52 3.25 -1.22", "O -3.81 -0.07 -1.27", "Si 2.33 1.65 -1.35", "F -3.66 -2.64 -1.39", "O -0.21 -1.11 -1.64", "O -2.27 1.99 -1.99", "O -3.66 4.17 -2.00", "Si -3.74 -1.34 -2.26", "Si 2.75 4.45 -2.29", "O 1.31 5.00 -2.78", "Si -2.58 3.32 -2.86", "O 2.48 1.29 -2.91", "Si -0.78 -1.40 -3.13", "O -1.18 4.07 -3.13", "O -5.10 -1.45 -3.13", "O -2.39 -1.25 -3.16", "O 4.81 0.17 -3.39", "O -0.34 -2.90 -3.55", "O 3.59 3.91 -3.60", "Si 0.00 5.01 -3.73", "Si 3.38 0.58 -4.04", "O -0.12 -0.36 -4.19", "O -3.24 2.88 -4.27", "O -4.75 0.74 -4.32", "Si -0.84 -4.14 -4.48", "O 2.50 -0.69 -4.56", "Si 1.06 -0.43 -5.29", "O 1.18 0.94 -6.14", "O 0.75 -1.59 -6.35"]}, "run_times": ["r²SCAN relaxation in VASP, 2 runs (190 atoms): 3,731 to 4,796 s each on 32 vCPUs (AMD EPYC, Intel Xeon).", "single points of a free atom or molecule in VASP, in several spin states (r²SCAN) (1 atoms): 30 s on 16 vCPUs (AMD EPYC).", "a leg of a r²SCAN trajectory in VASP, 4 runs (191 atoms): 1,799 to 7,774 s each on 32 vCPUs (AMD EPYC, Intel Xeon).", "single points in VASP (r²SCAN, r²SCAN+rVV10, PBEsol, RPBE), 2 runs (190 to 191 atoms): 1,153 to 1,447 s each on 32 vCPUs (AMD EPYC).", "single points of a free atom or molecule in VASP, in several spin states (r²SCAN, r²SCAN+rVV10, PBEsol, RPBE) (1 atoms): 65 s on 16 vCPUs (AMD EPYC).", "r²SCAN single point in VASP, with Bader's charges by critic2 (190 atoms): 680 s on 32 vCPUs (AMD EPYC)."]}